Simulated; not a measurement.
{"material": "amorphous C₅₀Si₃₀H₁₄B₆ at 2.181 g/cm³", "nominal_atomic_percent": {"B": 6.0, "C": 50.0, "H": 14.0, "Si": 30.0}, "how_its_cells_were_made": "Learned potentials (NEPs) cooled 6 melts of about 110 atoms (starting temperature 3500 to 3900 K) at 7.6 to 34 K/ps, at the stated density. Of several coolings of each, the amorphous one of lowest energy was annealed by the learned potential PET-MAD. The amorphous ones were 6 from the NEP fitted to PBEsol. VASP, in r²SCAN+rVV10 without spin, then relaxed each glass's atoms at 0 K. Springs hindered gas molecules from forming while it was hot. The density is an input. So fast a quench leaves far more dangling bonds than a real film has, and the composition may really crystallise or unmix.", "cell": "Number 3 of 6. One cell's values scatter about the glass's.", "atoms_in_the_cell": {"B": 7, "C": 55, "H": 15, "Si": 33}, "structure": {"method": "A learned potential's quench, last relaxed in r²SCAN+rVV10 by our DFT code.", "cubic_cell_side_angstrom": 10.851, "positions_angstrom": {"B": [[7.3, 5.37, 5.82], [6.99, 7.49, 0.71], [1.64, 10.69, 8.61], [2.11, 0.11, 6.62], [0.72, 7.7, 2.51], [0.15, 1.49, 7.25], [2.68, 6.98, 10.13]], "C": [[9.1, 3.98, 1.26], [1.64, 1.28, 7.76], [8.03, 7.92, 7.37], [8.97, 2.29, 8.35], [9.76, 0.92, 8.03], [0.42, 7.27, 7.21], [7.56, 9.41, 7.69], [1.06, 4.15, 8.06], [4.47, 7.0, 8.36], [3.26, 7.27, 8.67], [5.89, 3.93, 2.62], [3.68, 4.19, 5.47], [2.62, 7.28, 5.54], [7.67, 6.71, 8.35], [2.83, 4.9, 2.49], [1.13, 2.28, 2.24], [1.92, 10.15, 4.04], [4.85, 6.78, 3.6], [0.48, 3.68, 2.54], [8.36, 0.34, 10.37], [10.47, 2.39, 6.02], [4.79, 8.34, 3.89], [2.19, 9.78, 7.52], [2.04, 0.26, 5.02], [9.8, 3.93, 2.68], [0.02, 8.83, 1.58], [3.84, 6.9, 0.39], [9.59, 5.22, 9.16], [6.79, 8.5, 10.51], [7.77, 5.3, 4.32], [0.28, 5.11, 5.05], [2.48, 3.46, 5.22], [2.74, 2.09, 2.65], [9.37, 2.57, 0.68], [9.43, 1.7, 2.05], [0.03, 1.21, 2.65], [6.88, 2.7, 5.66], [1.73, 0.12, 0.44], [2.26, 7.8, 2.57], [0.94, 10.36, 10.07], [1.14, 6.83, 10.18], [4.38, 3.22, 7.98], [8.54, 5.49, 8.09], [9.57, 8.55, 9.52], [3.86, 3.51, 0.04], [2.74, 2.93, 10.37], [5.8, 5.52, 6.33], [8.52, 6.85, 1.04], [0.55, 5.95, 0.39], [6.73, 3.36, 10.38], [10.47, 7.15, 3.57], [10.61, 2.32, 10.54], [7.09, 6.17, 1.41], [8.33, 4.83, 6.91], [8.99, 2.67, 3.24]], "H": [[3.07, 1.14, 2.22], [8.2, 8.87, 2.83], [8.81, 0.81, 2.02], [2.8, 10.73, 0.37], [7.75, 7.66, 6.34], [4.29, 1.52, 4.86], [4.25, 7.92, 0.39], [8.19, 0.09, 0.57], [5.82, 8.51, 10.02], [2.54, 8.59, 1.85], [5.16, 8.91, 3.04], [6.67, 1.62, 5.59], [4.65, 6.31, 10.79], [5.38, 8.63, 4.77], [6.54, 9.64, 7.4]], "Si": [[7.96, 9.66, 9.52], [0.47, 5.94, 8.56], [2.86, 1.81, 4.49], [0.7, 6.84, 5.36], [9.37, 8.08, 2.34], [9.66, 5.43, 3.91], [7.1, 4.23, 1.08], [5.25, 3.64, 6.39], [8.58, 3.01, 6.68], [9.87, 8.4, 7.63], [1.37, 4.81, 1.4], [0.94, 10.43, 2.2], [10.03, 1.56, 4.43], [10.36, 3.44, 9.02], [4.01, 3.52, 2.0], [5.18, 3.82, 9.54], [3.53, 6.54, 2.22], [4.18, 6.02, 5.29], [2.86, 8.52, 4.17], [9.65, 5.45, 0.24], [1.58, 4.43, 3.87], [8.05, 2.18, 10.1], [6.38, 5.78, 3.12], [8.3, 7.33, 9.96], [1.4, 1.97, 0.42], [5.93, 5.97, 8.15], [10.2, 0.56, 9.8], [0.77, 3.81, 6.23], [9.07, 10.45, 6.84], [7.28, 3.4, 3.91], [2.19, 8.02, 7.23], [0.26, 8.67, 10.53], [2.56, 2.86, 8.41]]}}, "density": {"method": "It's an input.", "g_per_cm3": 2.18}, "pressure": {"method": "The static pressure at that density, in r²SCAN+rVV10 by our DFT code.", "known_error": "It was within 1.5 GPa of VASP's in 19 films. It depends on the quench, and isn't a prediction of a deposited film's stress.", "gpa": -4.5}, "thermal_conductivity": {"method": "Calculated by the harmonic theory of Allen and Feldman, in r²SCAN+rVV10 without spin, by our plane-wave PAW DFT code. That relaxed the cell's atoms again at its volume, to 0.003 eV/Å, and found its force constants by perturbation theory, at 500 eV and the k-point (¼, ¼, ¼). They were interpolated to 4×4×4 wavevectors, with the long-ranged forces of the Born charges. A mode's diffusivity sums its couplings to the others by the heat flux, and we gave that sum's delta function a Gaussian's standard deviation of 1.9 meV, which is four spacings of the lower half of the modes. The modes have Bose–Einstein statistics, and the structure is frozen at every temperature. Anharmonicity, the long free paths of sound waves, any electrons' heat and a film's interfaces are left out.", "known_error": "It failed its check, and can read far too low. For 17 films of silicon nitride, silicon and carbon at room temperature, it gave a median 0.7 of the measured value, and 0.4 to 1.0 for eight in ten. It told them apart no better than one constant does. Hydrogenated silicon came out at a third of the measured value, and a bulk diamond-like carbon at under a tenth. Three carbon films read 0.8 to 1.5 at room temperature, and 0.4 to 0.9 at 100 K.", "cautions": ["Some of these results are doubtful; see the notes after them."], "at_300_k_w_per_m_k": 0.924, "along_x_y_and_z_at_300_k_w_per_m_k": [0.813, 0.873, 1.08], "by_temperature_w_per_m_k": {"100 K": 0.378, "150 K": 0.588, "200 K": 0.741, "250 K": 0.848, "300 K": 0.924, "400 K": 1.02, "500 K": 1.07, "600 K": 1.1}, "notes_on_the_results": {"cautions": ["In this cell, halving or doubling the Gaussian changes the value at 100 K by 19%."]}}, "dielectric_response": {"method": "Perturbation theory in r²SCAN+rVV10 by our DFT code, on a shifted 2×2×2 mesh, with the ions' part from the harmonic modes at Γ. One soft mode can dominate that part in a cell.", "known_error": "These weren't checked against measurements, and defect levels in a quenched cell's gap can inflate them. In 16 cells the electronic constant was a median 7% above that of a method in VASP, and the static one 11%.", "electronic_dielectric_constant": 7.6, "static_dielectric_constant": 10.5, "mean_born_charges_e": {"B": 1.47, "C": -1.62, "H": -0.07, "Si": 2.43}}, "run_times": ["r²SCAN+rVV10 relaxation, perturbation theory with a field and Allen–Feldman sums in our DFT code (110 atoms): 644 s on 16 vCPUs (AMD EPYC)."]}